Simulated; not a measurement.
{"material": "amorphous C₆₇Si₃₃ at 2.208 g/cm³", "family": "covalent amorphous films", "design": {"base": "C", "second": "Si", "second_percent": 33, "third": null, "third_percent": 0, "fourth": null, "fourth_percent": 0, "packing": 80}, "nominal_atomic_percent": {"C": 67.0, "Si": 33.0}, "method": "One cell of this glass, which learned potentials quenched from the melt and DFT then relaxed. One cell's values scatter about the glass's. Springs hindered gas molecules from forming while it was hot, and where there is Si they also hinder any O from bonding to C or H. The density is an input. So fast a quench leaves far more dangling bonds than a real film has, and the composition may really crystallise or unmix. VASP then calculated the cells in r²SCAN+rVV10 at one k-point, without spin. A learned potential proposes how the ions follow a strain or a field, and directions in which it slides are pinned. That can leave one cell's modulus a fifth too high. The moduli are Voigt's averages, an upper bound. Neighbours are counted within 0.4 Å of the sum of their covalent radii but not across four-membered rings, and their means are over the atoms other than hydrogen. The mean bond length averages each kind of bond's median, and leaves out bonds to hydrogen. The formation energy is from the elements' crystals and molecules, with no correction. The electrons' responses are plain r²SCAN's. The spectrum is of independent electrons on a finer mesh, with the empty bands raised by HSE06's shift. The index is at 633 nm, from ε∞ in a finite field, with that spectrum's dispersion.", "check_against_measurements": {"summary": "Against measurements on deposited films, at their measured densities, this method's mean error, and its root-mean-square error in a change, were: Young's modulus 15% high and 31% (9 cases, and 4 with no value); index 31% high and 76% (10 cases, and 7 with no value); dielectric constant κ 4% low and 23% (13 cases, and 1 with no value). Over amorphous materials of all sorts, they were 1% high and 2% for 50 bond lengths, and 1% high and 13% for 53 coordination numbers. The index did no better than predicting no change. No formation energy or thermal conductivity was compared.", "properties": {"Young's modulus": {"bar": "missed, with an error in a change of 31%, against a bar of 22% and 143% for predicting no change", "least_change_taken_as_resolved": "37%"}, "dielectric constant κ": {"bar": "missed, with an error in a change of 23%, against a bar of 15% and 40% for predicting no change", "least_change_taken_as_resolved": "27%"}, "mean bond length": {"bar": "missed, with an error in a change of 2.7% among films, against a bar of 2% and 22% for predicting no change", "least_change_taken_as_resolved": "4%"}, "mean coordination number": {"bar": "missed, with an error in a change of 13% (15% among films), against a bar of 10% and 69% for predicting no change", "least_change_taken_as_resolved": "17%"}}, "failed": {"refractive index": "an error in a change of 76%, against a bar of 3.5% and 18% for predicting no change"}}, "atoms_in_the_cell": {"C": 67, "Si": 33}, "density_g_per_cm3": 2.208, "youngs_modulus_gpa": 178.48, "mean_coordination": 3.5, "mean_bond_length_angstrom": 1.795, "formation_energy_ev_per_atom": 0.551, "pressure_gpa": -6.757, "bulk_modulus_gpa": 100.487, "shear_modulus_gpa": 74.121, "hse06_gap_between_levels_at_gamma_ev": 0.361, "failures": ["It gave no response to a field. Its gap in r²SCAN is under 0.25 eV, which is too narrow for a finite field."], "structure_from_the_learned_potential": {"cubic_cell_side_angstrom": 10.92, "positions_angstrom": {"C": [[7.994, 7.961, 3.377], [5.184, 8.056, 7.819], [9.737, 10.728, 2.765], [7.203, 8.215, 2.187], [0.723, 6.623, 4.753], [7.036, 5.725, 3.196], [2.506, 7.19, 9.44], [2.664, 3.58, 4.166], [7.789, 10.744, 5.258], [8.624, 5.73, 4.926], [5.93, 10.754, 2.905], [4.611, 4.353, 2.739], [3.214, 5.863, 9.67], [3.335, 3.716, 5.432], [3.274, 8.923, 3.258], [8.741, 8.448, 6.93], [4.735, 9.256, 5.702], [1.414, 3.823, 0.132], [2.675, 7.628, 8.149], [7.241, 2.158, 10.526], [6.113, 3.657, 6.779], [7.011, 10.858, 8.288], [7.886, 4.378, 4.906], [3.205, 4.109, 2.913], [10.287, 10.456, 6.36], [10.553, 8.593, 9.86], [10.476, 10.286, 1.53], [10.156, 4.341, 8.981], [6.263, 5.998, 2.044], [9.944, 9.013, 5.946], [0.052, 5.338, 8.527], [1.662, 7.114, 3.775], [1.822, 10.081, 10.305], [0.115, 2.264, 6.437], [1.193, 2.907, 5.88], [1.937, 7.924, 1.502], [9.187, 4.135, 0.646], [5.163, 9.658, 0.217], [8.077, 1.315, 5.367], [3.41, 1.102, 1.417], [1.805, 8.526, 7.351], [1.609, 6.836, 2.354], [10.292, 1.541, 10.191], [1.428, 2.968, 4.444], [5.674, 3.756, 3.631], [5.626, 8.968, 6.697], [2.4, 3.572, 6.511], [6.899, 4.498, 3.907], [5.774, 8.134, 9.069], [5.616, 2.285, 3.855], [7.959, 6.594, 3.809], [2.678, 4.113, 7.744], [7.888, 10.185, 0.131], [10.046, 1.189, 3.368], [8.746, 3.974, 8.652], [10.708, 10.834, 7.619], [8.729, 1.02, 2.533], [10.428, 4.255, 2.898], [9.635, 4.291, 1.836], [3.905, 7.191, 7.387], [2.79, 8.985, 1.924], [5.123, 5.196, 1.698], [2.639, 8.059, 4.188], [5.85, 4.612, 7.736], [10.423, 6.435, 7.614], [6.499, 7.258, 1.43], [8.603, 2.66, 7.893]], "Si": [[1.413, 8.236, 10.616], [7.456, 5.398, 8.473], [8.953, 9.462, 4.224], [9.494, 7.737, 8.62], [0.373, 7.593, 6.349], [10.607, 3.37, 10.512], [6.569, 9.827, 1.476], [4.999, 3.226, 5.4], [7.153, 1.048, 3.715], [7.302, 9.799, 6.816], [7.782, 2.922, 6.227], [4.079, 5.354, 8.022], [9.933, 1.144, 5.312], [8.668, 6.494, 6.723], [3.903, 5.976, 0.497], [8.49, 1.099, 0.45], [4.521, 1.125, 2.839], [10.295, 1.682, 8.156], [3.204, 8.27, 5.971], [4.628, 9.993, 4.019], [0.89, 9.739, 8.63], [7.403, 1.547, 8.829], [0.579, 0.404, 0.295], [0.402, 2.538, 3.006], [1.907, 2.147, 1.154], [5.266, 7.781, 10.914], [9.568, 9.456, 0.269], [7.818, 3.865, 10.388], [10.373, 5.497, 4.239], [2.072, 5.057, 1.617], [1.797, 4.686, 9.28], [6.501, 9.835, 9.702], [3.389, 10.313, 0.618]]}}, "structure_relaxed_by_dft": {"cubic_cell_side_angstrom": 10.92, "positions_angstrom": {"C": [[7.97, 8.035, 3.453], [5.281, 8.023, 7.845], [9.727, 10.735, 2.788], [7.176, 8.272, 2.253], [0.763, 6.601, 4.703], [6.96, 5.827, 3.328], [2.466, 7.192, 9.389], [2.574, 3.577, 4.154], [8.133, 10.767, 5.545], [8.603, 5.803, 5.041], [5.924, 10.848, 2.939], [4.512, 4.458, 2.799], [3.185, 5.847, 9.652], [3.247, 3.678, 5.4], [3.375, 8.897, 3.204], [8.874, 8.488, 7.055], [4.955, 9.107, 5.636], [1.406, 3.805, 0.142], [2.753, 7.65, 8.135], [7.198, 2.181, 10.555], [6.026, 3.541, 6.77], [6.946, 10.857, 8.358], [7.825, 4.455, 5.007], [3.115, 4.141, 2.917], [10.281, 10.432, 6.266], [10.297, 8.089, 10.365], [10.446, 10.252, 1.582], [10.166, 4.312, 8.903], [6.212, 6.073, 2.142], [10.008, 8.978, 5.919], [0.072, 5.339, 8.529], [1.721, 7.096, 3.723], [1.715, 10.041, 10.222], [0.001, 2.257, 6.447], [1.102, 2.861, 5.869], [1.97, 7.948, 1.462], [9.194, 4.198, 0.602], [5.135, 9.663, 0.212], [7.886, 1.31, 5.261], [3.401, 1.128, 1.299], [1.983, 8.552, 7.202], [1.655, 6.833, 2.3], [10.233, 1.525, 10.192], [1.337, 2.952, 4.433], [5.571, 3.88, 3.716], [5.794, 8.895, 6.72], [2.32, 3.521, 6.503], [6.82, 4.605, 4.032], [5.848, 8.094, 9.121], [5.59, 2.401, 3.67], [7.917, 6.674, 3.932], [2.63, 4.086, 7.717], [7.884, 10.179, 0.176], [9.994, 1.226, 3.324], [8.735, 3.923, 8.626], [10.752, 10.842, 7.54], [8.714, 1.08, 2.444], [10.311, 4.278, 2.928], [9.593, 4.331, 1.814], [4.008, 7.16, 7.393], [2.796, 9.017, 1.895], [5.059, 5.271, 1.777], [2.746, 8.0, 4.134], [5.807, 4.561, 7.679], [10.544, 6.493, 7.64], [6.479, 7.298, 1.494], [8.537, 2.574, 7.888]], "Si": [[1.274, 8.189, 10.6], [7.399, 5.294, 8.453], [8.989, 9.471, 4.252], [10.082, 8.116, 8.58], [0.494, 7.579, 6.287], [10.587, 3.387, 10.493], [6.561, 9.861, 1.478], [4.914, 3.16, 5.379], [7.144, 1.261, 3.56], [7.457, 9.776, 6.992], [7.717, 2.907, 6.242], [4.065, 5.324, 7.991], [9.834, 1.146, 5.24], [8.753, 6.579, 6.913], [3.899, 5.978, 0.466], [8.503, 1.09, 0.392], [4.674, 1.292, 2.496], [10.196, 1.635, 8.166], [3.37, 8.188, 5.899], [4.9, 9.691, 3.927], [1.112, 9.81, 8.369], [7.326, 1.545, 8.876], [0.491, 0.327, 0.28], [0.321, 2.569, 2.989], [1.831, 2.134, 1.134], [5.28, 7.772, 0.014], [9.455, 9.23, 0.491], [7.81, 3.887, 10.369], [10.339, 5.533, 4.26], [2.033, 5.049, 1.585], [1.761, 4.672, 9.279], [6.507, 9.824, 9.763], [3.342, 10.294, 0.555]]}}, "run_times": ["melt and quenches on learned NEPs in LAMMPS, and an anneal on PET-MAD-S 1.6, 6 runs (100 atoms): 5,055 to 5,920 s each on 4 vCPUs (AMD EPYC).", "r²SCAN+rVV10 relaxation in VASP, 5 runs (100 atoms): 362 to 1,998 s each on 16 vCPUs (AMD EPYC, Intel Xeon).", "a step, with no result, 3 runs: 46 to 87 s each on 16 vCPUs (AMD EPYC).", "r²SCAN+rVV10 elastic constants in VASP, 4 runs (100 atoms): 664 to 1,241 s each on 16 vCPUs (AMD EPYC, Intel Xeon).", "HSE06 levels in VASP, 3 runs (100 atoms): 86 to 100 s each on 16 vCPUs (AMD EPYC).", "r²SCAN optical spectrum in VASP, 3 runs (100 atoms): 369 to 621 s each on 16 vCPUs (AMD EPYC, Intel Xeon)."]}